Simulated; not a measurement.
{"material": "amorphous SiO₂/largely crystalline HfO₂ with an oxide layer of 50% Be and 50% Ce", "family": "dipole layers between amorphous silica and largely crystalline hafnia", "design": {"dopant": "Be", "codopant": "Ce", "share": 50}, "added_cations_1e14_per_cm2": {"Be": 3.63, "Ce": 3.63}, "method": "Learned potentials made this structure. NEP89 quenched the two films, and PET-MAD relaxed them, and then, with every mass set to 25 u, melted the middle of the stack at 5000 K, held it at 3200 K for 4.5 ps, cooled it to 1400 K in 9 ps and then to 100 K, and relaxed it. r²SCAN at 500 eV (PAW, Γ point, dipole correction) then relaxed it for up to 12 steps, towards 0.12 eV/Å. Atoms tagged 0 stayed where the potentials put them, and those tagged 2 moved as one body. The undoped stacks' and crystalline oxides' values were calculated beforehand in the DFT code, with the same PAW files. A threshold shift is the vacuum step of a blank, which is the same stack with a layer of HfO₂, less this stack's.", "check_against_measurements": "This method missed its check: for six elements, differences between mean shifts were 0.32 V off, where 0.25 was allowed and predicting no change gives 0.44. That supports a large change's direction, and not its size. The other quantities are unchecked. No measured shift was compared for Be. No measured shift was compared for Ce.", "limits": "There is no silicon channel, gate metal or fixed charge, and the layer was put at the interface by hand. The potentials have no explicit long-range electrostatics. PET-MAD's energies favour large dipoles more than r²SCAN's do, so it probably exaggerates differences between layers. The slab's free faces can set its gap. The melt's height is fixed by an assumed volume for each oxide, which the added thickness mostly repeats.", "note": "This is one small glass. Its step scatters from glass to glass by 0.6 to 1.2 V, depending on the layer, so only the mean of many is a prediction. A state's shares are as the DFT code divides it among the atoms, and another division would give other shares.", "zero_of_the_shifts": "The blank only adds HfO₂ to HfO₂, which should shift nothing, yet its vacuum step lies 0.26 ± 0.05 V from that of the stack with no layer, for an unknown cause. So the zero of these shifts is unsure by about that much, and those from the blank were mostly more negative than the measured ones.", "threshold_shift_of_all_cells_V": {"mean": -0.338, "standard_error": 0.061, "cells": 125, "mean_from_the_stack_with_no_layer": -0.088}, "r2SCAN": {"vacuum_step_hafnia_less_silica_eV": -1.777, "slab_gap_eV": 0.758, "highest_filled_state_shares": {"O": 0.72, "Si": 0.0, "Hf": 0.01, "Be": 0.0, "Ce": 0.27}, "lowest_empty_state_shares": {"O": 0.04, "Si": 0.0, "Hf": 0.0, "Be": 0.0, "Ce": 0.96}, "threshold_shift_V": 0.159, "largest_force_left_eV_per_angstrom": 0.075, "dopants": {"Be": {"effective_coordination_number": 3.06, "oxygen_bond_angstrom": 1.57, "share_of_its_oxygens_on_Si": 0.5, "share_of_its_oxygens_on_Hf": 0.58}, "Ce": {"effective_coordination_number": 4.71, "oxygen_bond_angstrom": 2.194, "share_of_its_oxygens_on_Si": 0.33, "share_of_its_oxygens_on_Hf": 0.61}}, "Si_O_Si_bridges": 41, "oxygens_on_one_Si": 14, "O_O_bonds": 0}, "structure_from_the_learned_potentials": {"cell_angstrom": [10.5, 10.5, 28.0], "elements": "O O O O Si O Si O O O O O Si O O Si Si Si O Si Si O O O Si O Si O O Si O O O Si O O O O O Si Si O O Si O O O O O Si Si O O O O O O Si Si O Si O O O Si Si O O Si O O Si O O Hf Hf O O O O O O O O O Hf Hf O Hf O Hf Hf Hf Hf O O Hf O Hf O O O O O O O O Hf Hf O Hf Hf Hf O O O Hf O O O O O O Hf O Hf O O O O O O Hf Hf O O O Hf O O O O Hf Hf Be O O Ce Ce Ce O O Be O O O Ce O O Be Be O O O", "tags": "10110000110111101011100100001110110111110001000101110100000011100101001011211212112221121211122221221211121222221122222121121111121221211112221211111111111111111111", "positions_angstrom": [[9.674, 8.213, 12.624], [8.443, 6.073, 7.561], [8.157, 6.198, 10.177], [9.914, 2.764, 13.312], [9.724, 2.888, 8.042], [2.887, 0.908, 7.746], [4.263, 3.494, 6.714], [10.034, 6.24, 5.551], [6.5, 7.938, 11.334], [5.471, 10.373, 11.648], [4.219, 4.968, 6.047], [0.454, 8.744, 10.039], [3.405, 1.855, 8.992], [5.412, 6.066, 9.904], [4.474, 2.425, 11.843], [7.697, 0.242, 5.572], [2.883, 2.904, 11.729], [8.454, 5.959, 5.927], [6.71, 5.492, 12.276], [2.159, 6.073, 11.681], [3.334, 6.63, 14.474], [3.634, 6.554, 7.909], [2.22, 6.694, 5.745], [8.796, 3.753, 11.303], [1.938, 1.7, 6.66], [7.77, 4.581, 5.337], [6.352, 8.117, 5.831], [4.83, 7.526, 5.687], [7.471, 3.994, 9.122], [5.396, 1.403, 10.993], [2.656, 4.517, 11.686], [3.028, 2.708, 5.958], [8.892, 8.767, 8.587], [8.571, 5.212, 8.911], [8.655, 2.882, 6.855], [9.11, 2.0, 9.287], [2.798, 5.132, 14.875], [2.706, 6.892, 12.987], [2.452, 2.239, 10.268], [8.046, 2.863, 10.184], [7.491, 9.409, 8.215], [9.236, 10.458, 5.128], [0.541, 7.594, 7.646], [5.753, 9.143, 10.563], [6.641, 9.567, 5.099], [3.904, 3.24, 8.307], [10.012, 4.357, 8.677], [6.755, 9.874, 9.547], [6.643, 8.289, 7.414], [4.097, 6.944, 9.426], [6.662, 6.369, 10.917], [4.517, 8.511, 9.718], [7.672, 0.173, 7.206], [7.473, 2.154, 14.161], [0.144, 10.117, 7.413], [0.609, 8.67, 5.244], [5.844, 3.1, 6.543], [0.024, 8.908, 8.494], [0.727, 7.261, 6.045], [7.322, 1.73, 5.02], [8.99, 9.026, 13.836], [2.112, 2.469, 13.067], [2.821, 6.68, 10.346], [1.306, 0.767, 5.488], [0.179, 10.134, 5.783], [9.01, 1.63, 14.054], [0.671, 2.4, 7.461], [9.576, 8.896, 15.339], [3.73, 6.478, 6.312], [7.495, 7.1, 5.285], [4.717, 1.117, 9.562], [7.357, 3.101, 5.926], [7.855, 5.361, 18.842], [2.349, 9.038, 18.316], [7.622, 7.103, 22.552], [4.154, 2.117, 17.448], [3.142, 4.033, 18.328], [8.769, 1.853, 22.98], [10.153, 5.009, 14.773], [9.096, 3.604, 21.167], [0.242, 3.465, 17.171], [10.464, 8.839, 19.347], [3.519, 5.349, 22.978], [1.122, 3.6, 20.974], [1.083, 8.852, 22.933], [1.255, 0.066, 18.905], [9.196, 1.723, 17.542], [8.771, 8.851, 22.98], [6.694, 3.642, 18.869], [6.37, 3.605, 20.968], [9.22, 8.94, 17.327], [6.559, 3.374, 15.505], [4.08, 8.456, 17.313], [7.622, 3.603, 22.554], [3.525, 8.856, 22.977], [6.329, 8.854, 22.922], [4.961, 8.855, 21.447], [3.123, 7.712, 15.641], [10.213, 8.853, 21.458], [3.524, 1.853, 22.976], [3.11, 6.661, 18.303], [3.841, 3.603, 21.159], [7.411, 8.53, 14.048], [7.892, 0.132, 17.156], [9.76, 1.676, 15.501], [3.845, 7.104, 21.167], [5.557, 1.681, 15.938], [4.961, 1.855, 21.447], [7.625, 0.102, 22.554], [1.08, 1.854, 22.935], [10.212, 1.854, 21.459], [2.374, 3.602, 22.557], [6.446, 0.052, 18.742], [10.476, 0.083, 17.421], [9.094, 7.106, 21.162], [6.324, 5.354, 22.924], [2.374, 7.103, 22.558], [6.371, 7.102, 20.966], [1.124, 7.106, 20.973], [5.476, 6.884, 17.21], [3.844, 0.106, 21.16], [5.242, 5.355, 19.376], [5.122, 4.006, 14.251], [2.379, 0.102, 22.559], [8.901, 0.136, 13.441], [6.663, 7.077, 18.831], [8.067, 3.447, 16.995], [2.368, 1.633, 18.408], [5.214, 2.011, 19.288], [1.077, 5.357, 22.926], [4.998, 6.564, 14.207], [8.767, 5.356, 22.977], [4.958, 5.352, 21.449], [6.532, 7.296, 15.41], [6.328, 1.856, 22.921], [5.22, 8.67, 19.258], [0.36, 5.33, 19.192], [1.35, 3.476, 18.858], [7.727, 8.834, 18.873], [9.097, 0.103, 21.168], [1.123, 0.102, 20.978], [6.372, 0.102, 20.967], [1.298, 7.225, 18.85], [10.208, 5.356, 21.453], [3.764, 3.954, 14.962], [0.545, 6.318, 11.607], [7.701, 1.839, 18.985], [9.198, 5.06, 12.858], [5.753, 0.087, 14.339], [9.369, 5.389, 17.01], [0.049, 7.211, 17.296], [3.969, 0.164, 14.115], [3.929, 5.358, 18.487], [7.257, 5.335, 14.832], [10.435, 1.874, 19.32], [4.661, 0.068, 17.718], [1.092, 3.13, 14.843], [3.055, 2.794, 15.775], [5.534, 8.985, 15.874], [5.869, 5.298, 13.652], [0.034, 7.919, 11.338], [6.886, 1.984, 10.858], [5.499, 3.777, 17.258], [7.98, 7.215, 16.902]]}, "structure_after_r2SCAN": {"cell_angstrom": [10.5, 10.5, 28.0], "elements": "O O O O Si O Si O O O O O Si O O Si Si Si O Si Si O O O Si O Si O O Si O O O Si O O O O O Si Si O O Si O O O O O Si Si O O O O O O Si Si O Si O O O Si Si O O Si O O Si O O Hf Hf O O O O O O O O O Hf Hf O Hf O Hf Hf Hf Hf O O Hf O Hf O O O O O O O O Hf Hf O Hf Hf Hf O O O Hf O O O O O O Hf O Hf O O O O O O Hf Hf O O O Hf O O O O Hf Hf Be O O Ce Ce Ce O O Be O O O Ce O O Be Be O O O", "tags": "10110000110111101011100100001110110111110001000101110100000011100101001011211212112221121211122221221211121222221122222121121111121221211112221211111111111111111111", "positions_angstrom": [[9.913, 8.022, 12.444], [8.443, 6.073, 7.561], [8.356, 6.233, 10.154], [10.344, 2.806, 13.078], [9.724, 2.888, 8.042], [2.887, 0.908, 7.746], [4.263, 3.494, 6.714], [10.034, 6.24, 5.551], [6.564, 7.915, 11.308], [5.456, 10.332, 11.606], [4.219, 4.968, 6.047], [0.596, 8.706, 9.98], [3.44, 1.836, 8.962], [5.685, 6.112, 9.671], [4.559, 2.392, 11.764], [7.697, 0.242, 5.572], [2.931, 2.653, 11.735], [8.454, 5.959, 5.927], [6.858, 5.411, 12.078], [2.363, 5.842, 11.734], [3.748, 6.523, 14.398], [3.634, 6.554, 7.909], [2.22, 6.694, 5.745], [8.859, 3.676, 11.308], [1.938, 1.7, 6.66], [7.77, 4.581, 5.337], [6.352, 8.117, 5.831], [4.83, 7.526, 5.687], [7.5, 4.012, 9.165], [5.454, 1.348, 10.918], [2.522, 4.224, 12.042], [3.028, 2.708, 5.958], [8.896, 8.806, 8.66], [8.611, 5.212, 8.893], [8.655, 2.882, 6.855], [9.126, 1.983, 9.27], [3.266, 5.029, 14.864], [2.992, 6.719, 12.951], [2.476, 2.17, 10.238], [8.075, 2.84, 10.177], [7.491, 9.409, 8.215], [9.236, 10.458, 5.128], [0.541, 7.594, 7.646], [5.731, 9.076, 10.555], [6.641, 9.567, 5.099], [3.904, 3.24, 8.307], [10.012, 4.357, 8.677], [6.685, 9.833, 9.516], [6.643, 8.289, 7.414], [4.228, 6.82, 9.394], [6.83, 6.38, 10.812], [4.447, 8.4, 9.822], [7.672, 0.173, 7.206], [7.97, 2.061, 13.888], [0.144, 10.117, 7.413], [0.609, 8.67, 5.244], [5.844, 3.1, 6.543], [0.024, 8.908, 8.494], [0.727, 7.261, 6.045], [7.322, 1.73, 5.02], [9.374, 8.994, 13.597], [2.319, 1.89, 12.994], [3.154, 6.159, 10.38], [1.306, 0.767, 5.488], [0.179, 10.134, 5.783], [9.506, 1.568, 13.752], [0.671, 2.4, 7.461], [10.044, 8.83, 15.052], [3.73, 6.478, 6.312], [7.495, 7.1, 5.285], [4.768, 1.103, 9.489], [7.357, 3.101, 5.926], [8.486, 5.226, 18.576], [2.948, 8.906, 18.11], [8.31, 6.954, 22.282], [4.728, 1.975, 17.22], [3.753, 3.896, 18.102], [9.458, 1.704, 22.71], [10.607, 4.934, 14.623], [9.784, 3.455, 20.897], [0.815, 3.308, 16.909], [11.083, 8.706, 19.086], [4.207, 5.2, 22.707], [1.81, 3.451, 20.704], [1.771, 8.703, 22.662], [1.826, -0.069, 18.63], [9.78, 1.59, 17.258], [9.459, 8.702, 22.71], [7.304, 3.505, 18.592], [7.058, 3.456, 20.697], [9.804, 8.809, 17.034], [7.084, 3.255, 15.251], [4.657, 8.326, 17.132], [8.31, 3.454, 22.283], [4.213, 8.707, 22.706], [7.017, 8.705, 22.651], [5.649, 8.706, 21.177], [3.567, 7.628, 15.533], [10.901, 8.704, 21.188], [4.212, 1.704, 22.706], [3.727, 6.514, 18.109], [4.529, 3.454, 20.889], [7.8, 8.556, 13.851], [8.469, 0.012, 16.886], [10.27, 1.572, 15.197], [4.534, 6.954, 20.897], [6.096, 1.576, 15.684], [5.649, 1.706, 21.176], [8.313, -0.048, 22.283], [1.768, 1.705, 22.665], [10.901, 1.705, 21.189], [3.063, 3.452, 22.287], [7.07, -0.078, 18.469], [11.061, -0.047, 17.125], [9.782, 6.957, 20.892], [7.013, 5.205, 22.654], [3.063, 6.954, 22.288], [7.06, 6.952, 20.695], [1.812, 6.957, 20.703], [6.051, 6.712, 16.964], [4.533, -0.043, 20.89], [5.885, 5.206, 19.106], [5.558, 3.906, 14.111], [3.068, -0.047, 22.288], [9.455, 0.077, 13.117], [7.284, 6.935, 18.556], [8.626, 3.331, 16.711], [2.958, 1.49, 18.156], [5.858, 1.879, 19.019], [1.765, 5.208, 22.655], [5.397, 6.479, 14.075], [9.455, 5.207, 22.706], [5.646, 5.203, 21.179], [7.044, 7.189, 15.183], [7.017, 1.707, 22.65], [5.862, 8.523, 19.0], [0.978, 5.188, 18.904], [1.96, 3.33, 18.591], [8.348, 8.692, 18.582], [9.786, -0.046, 20.897], [1.811, -0.047, 20.708], [7.06, -0.047, 20.697], [1.906, 7.094, 18.584], [10.897, 5.207, 21.182], [4.25, 3.869, 14.901], [0.79, 6.199, 11.523], [8.332, 1.715, 18.714], [9.493, 5.014, 12.742], [6.012, -0.064, 14.169], [9.965, 5.262, 16.791], [0.637, 7.097, 17.027], [4.218, -0.151, 14.248], [4.565, 5.214, 18.223], [7.746, 5.238, 14.489], [11.05, 1.729, 19.049], [5.259, -0.054, 17.504], [1.58, 3.034, 14.641], [3.564, 2.654, 15.582], [6.076, 8.838, 15.712], [6.205, 5.206, 13.481], [0.276, 7.793, 11.194], [6.95, 1.908, 10.832], [6.064, 3.661, 17.007], [8.548, 7.069, 16.611]]}, "run_times": ["melt and quench of 2 cells with the learned potential PET-MAD, 64 runs (164 atoms): 2,115 to 5,025 s each on 4 vCPUs (AMD EPYC, Intel Xeon).", "r²SCAN relaxation, 128 runs (164 atoms): 393 to 2,494 s each on 16 vCPUs (AMD EPYC, Intel Xeon).", "HSE06 single point, 4 runs (164 atoms): 397 to 763 s each on 16 vCPUs (AMD EPYC)."]}